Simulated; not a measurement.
{"formula": "AsS2", "space_group": "P2_1", "property": "band gap", "method": {"name": "HSE06, without phonons or spin–orbit coupling, but for the values that name the coupling", "program": "our DFT code", "known_error": "In our tests on 150 semiconductors to which it gave 1 to 4 eV, HSE06 missed the measured gap by 0.3 eV on average, and was up to about 1 eV too narrow in ionic ones."}, "caution": "The crystal's structure or ground state is in some doubt; see the notes after the results.", "values": {"band_gap_eV": 2.06, "gap_type": "direct", "valence_top_at": "Γ", "conduction_bottom_at": "Γ", "least_direct_gap_eV": 2.06, "band_gap_with_spin_orbit_eV": 2.06}, "structure": {"cell": {"a": 7.154, "b": 10.007, "c": 7.923, "beta": 106.17}, "sites": [["As", "2a", 0.0354, 0, 0.3759], ["As", "2a", 0.1107, 0.5092, 0.1562], ["As", "2a", 0.2676, 0.2839, 0.9375], ["As", "2a", 0.4055, 0.2906, 0.4684], ["S", "2a", 0.051, 0.2848, 0.6595], ["S", "2a", 0.0532, 0.2877, 0.1117], ["S", "2a", 0.237, 0.9742, 0.6591], ["S", "2a", 0.2692, 0.0007, 0.2194], ["S", "2a", 0.3186, 0.5055, 0.9783], ["S", "2a", 0.3191, 0.5065, 0.4359], ["S", "2a", 0.3616, 0.7884, 0.6858], ["S", "2a", 0.3956, 0.8155, 0.2457]], "relaxed_in": "r²SCAN+rVV10", "starting_structure": "a calculated one from the Materials Project"}, "ground_state": {"method": "r²SCAN+rVV10", "program": "our DFT code", "energy_above_hull_meV_per_atom": 19, "band_gap_eV": 1.43, "magnetic_order": "none"}, "notes_on_the_results": {"notes": ["Spin–orbit coupling doesn't change the gap in r²SCAN on this structure, and so is taken not to change HSE06's.", "The remaining notes are on the crystal's structure and ground state.", "Only estimates put some other structures of this formula higher, so one may still be lower. They rest partly on a stored DFT result in ABINIT's r²SCAN, shifted by a fit to the scale of our DFT code's r²SCAN+rVV10, and partly on a structure that a learned potential relaxed, and DFT didn't."]}, "run_times": {"this_property": ["Our DFT code, HSE06 single point (24 atoms, 36 k-points): 4.7 min on 32 vCPUs (AMD EPYC).", "Our DFT code, r²SCAN single point (24 atoms, 20 k-points): 40 s on 4 vCPUs (Intel Xeon).", "Our DFT code, r²SCAN single point (24 atoms, 72 k-points): 20 s on 16 vCPUs (Intel Xeon).", "Our DFT code, r²SCAN single point with band energies (24 atoms, 20 k-points, bands at 69 k-points): 52 s on 16 vCPUs (AMD EPYC).", "Our DFT code, r²SCAN single point with band energies (24 atoms, 20 k-points, bands at 5 k-points): 26 s on 4 vCPUs (AMD EPYC).", "Our DFT code, r²SCAN+SOC single point with band energies (24 atoms, 20 k-points, with a search for the band edges): 25 min on 16 vCPUs (AMD EPYC).", "Together these used 9.5 vCPU-hours.", "Of these, the runs added for a study of the band edges with spin–orbit coupling used 7.1 vCPU-hours."]}}